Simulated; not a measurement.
{"subject": "A step of wet etching: the Si–Ge bond of SiH₂F–GeH₃, attacked in water by HF₂⁻, with 3 further water molecules", "context": "The cluster is a free molecule that stands for one site of SiGe, with no lattice to hold it. The etchant is met in buffered and dilute HF. Clusters and etchants are crossed systematically, so this needn't be a workable etch, and one step's rate isn't a film's etch rate.", "cluster_smiles": "F[SiH2:1][GeH3:2]", "etchant_smiles": "[F-:3].F", "numbered_atoms": "1 is the centre, 2 leaves it, and 3 or an atom like it attacks. Protons on N, O, S and halogens are free to move, so the names are of the starting forms.", "total_charge": -1, "method": {"search": "A learned potential (OrbMol-v2), with a correction for the solvent that we fitted to DFT, searched at random for the complexes, intermediates and saddles, with protons passing directly or by way of the other molecules. It kept only paths on which the named etchant breaks the named bond, though a water may bind the centre too, and which leave the cluster's other bonds whole. So an attack by another of the molecules, on another bond or on a capping group may be faster. Most of that search ran on a quicker network that we taught to copy the potential, which then refined the lowest. All structures are closed shells, so no path by way of radicals, or of the solid's own electrons and holes, was searched.", "structures_and_vibrations": "B3LYP-D4 in PySCF, in a C-PCM continuum of water with SMD's radii (but at least 2 Å for metals), then converged the lowest candidates, followed each saddle downhill to both its ends by relaxations in short steps, and gave the vibrations, by differences of its forces. Its basis is def2-SVP on H to F, and def2-TZVP on heavier atoms without the main groups' f functions, with diffuse functions on N, chalcogens and halogens. Every structure, vibration and energy here is from DFT or beyond. ", "energies": "Final energies are single points by PySCF, in the def2-TZVPD basis with density fitting, in SMD's continuum of water at 25 °C, with SMD18's radii for Br and I and at least 2 Å for each metal. Elements past Kr have def2's scalar-relativistic core potentials, and there is no other relativity, no spin–orbit coupling and no counterpoise correction. The second continuum is C-PCM, with 1.2 times the van der Waals radii (1.32 Å for H, and at least 2.4 Å for metals) and no surface tensions. The values in a vacuum are on the same structures. There most ions with two or more negative charges don't bind their last electrons, which only the basis holds in. CCSD(T) is a composite estimate of its basis limit in a vacuum, with ωB97M-V's solvation energy added: Hartree–Fock in quadruple zeta, MP2's correlation extrapolated from triple and quadruple zeta (both by PySCF), and Psi4's DLPNO-CCSD(T) less its local MP2 in triple zeta, with its normal cut-offs, but for a tight one on pairs and looser ones on triples. The bases are jun-cc-pV(n+d)Z for H, B to F and Al to Cl, cc-pwCVnZ for the d block, and aug-cc-pwCVnZ less its highest diffuse shell for the heavier p block, with core potentials from Cu on. The d block's outer cores and the heavier p block's d shells are correlated, and other cores are frozen. On 14 small reactions of ours, the local approximation was 0.014 eV (0.6% of their mean size) from canonical CCSD(T) on average, and at most 0.04 eV (3%), and bound every complex a little too weakly.", "charges_and_bond_orders": "Charges, Wiberg's bond orders (both in intrinsic atomic orbitals) and frontier levels are ωB97M-V's in SMD. Atoms are numbered by their lines in that point's own structure, and angles are in degrees.", "free_energies": "A free energy adds to each method's energy the zero-point and thermal terms of a rigid rotor and harmonic oscillator, with Grimme's free-rotor entropy for soft modes, at 1 mol/L. Each state is the lowest arrangement that was found for it, with no symmetry number or entropy of conformers, so values are for one bond. Changes of conformer and of hydrogen bonds, the moves of protons away from an intermediate's centre or within the reactants' and products' complexes, and a metal's uptake of water are all taken to be fast.", "barriers_and_rates": "The barrier is the largest rise in free energy along the path, from the separate reactants, their complex, or any intermediate that is reached before that rise's top. B3LYP-D4, with estimated thermal terms, judges which minima off the path are so reached. But where such a minimum seemed deep enough to raise the barrier, and its way in lay within about 30 kJ/mol of that top, ωB97M-V at 25 °C settles it for all methods. Every method's barrier is along the path that is lowest by ωB97M-V, which needn't be its own lowest. Rates are Eyring's, with no tunnelling or recrossing. The continuum is that of pure water at 25 °C at every temperature, which is a rough stand-in for a hot or concentrated bath, and its own entropy is counted in the energy. Bringing molecules together costs a gas's entropy here, so a barrier from the separate reactants probably grows too fast with temperature, by roughly 15 kJ/mol in 100 K, and these rates give no reliable activation energy."}, "known_errors": "These calculations missed their check against measurements, in every method. On 31 measured rates of molecules in water, ωB97M-V's barriers are 13 kJ/mol (17%) off on average, which is over a hundredfold in rate. It orders 49 of 53 clearly different pairs of molecules' rates rightly, but its differences are about as far off as the measured ones are large. Against 19 etch rates of Si, Ge and their compounds, each taken as one site's barrier, it's 27 kJ/mol (30%) off, and orders only 16 of 21 clear pairs rightly, so it doesn't predict selectivities. Its 22 activation energies are 30 kJ/mol (51%) too low on average. No molecule tested an oxidation, fluoride's attack on Si, or any bond of Si or Ge but Si–O, and nothing tested HfO₂, ZrO₂, a low-k film or any III–V compound but AlN. For bonds of Ge, ωB97M-V rightly makes SiGe slower than Si in TMAH, but with a barrier 40 kJ/mol (46%) too high. That of Ge in H₂O₂ is 57 (83%) too high, which wrongly makes it slower than Si there, though it really etches far faster. In our own tests, three new searches in place of the one, with an earlier and less thorough way of following them up, moved 102 barriers by 4 kJ/mol (6%) on average, 13 of them by over 10, and by at most 26. Converging and vibrating the structures again in a triple-zeta basis on every atom moved 21 smaller cases' barriers by 1.2 kJ/mol (1.4%) on average, and by at most 4. The forces leave out the grid's response. Adding it, on a finer grid, moved 34 structures' free energies by 0.3 kJ/mol on average (0.4% of a typical barrier), and by at most 3.", "separate_reactants": {"about": "The zero of every level is the cluster alone at 1 mol/L, and the etchant together with its waters at 1 mol/L, each in the continuum. The etchant's waters are arranged as in a further search, for forms with fewer hydrogen bonds, whose softer vibrations lower the free energy. ", "cluster": {"centre": "Si2", "centre's_charge": 0.96, "centre's_neighbours": [{"atoms": "Si2–Ge3", "group": "GeH₃, which leaves", "length_ang": 2.388, "bond_order": 0.97, "charge": 0.2}, {"atoms": "Si2–F1", "group": "F", "length_ang": 1.641, "bond_order": 0.6, "charge": -0.6, "hydrogen_bonds_accepted": 0, "angle_from_the_leaving_atom": 109}, {"atoms": "Si2–H4", "group": "H", "length_ang": 1.482, "bond_order": 0.92, "charge": -0.16, "angle_from_the_leaving_atom": 113}, {"atoms": "Si2–H5", "group": "H", "length_ang": 1.482, "bond_order": 0.92, "charge": -0.16, "angle_from_the_leaving_atom": 113}], "highest_filled_eV": -10.091, "lowest_empty_eV": 0.988}, "etchant_with_its_waters": {"molecules": "HF₂⁻ + 3 H₂O", "highest_filled_eV": -11.33, "imaginary_modes_counted_as_real_per_cm": ["52i"]}}, "mechanism": "associative: the centre takes a new group, and the bond breaks afterwards", "lowest_path_found": [{"point": "the reactants' complex", "molecules": "GeSiH₅F + HF₂⁻ + 3 H₂O", "free_energy_at_25_C_kJ_per_mol": {"ωB97M-V": 33.1, "PBE0-D3(BJ)": 33.1, "r²SCAN-D4": 30.5, "LC-ωPBE-D3(BJ)": 35.7, "CCSD(T)": 42.1, "ωB97M-V in C-PCM": 29.1}, "energy_without_thermal_terms_by_ωB97M-V_kJ_per_mol": -31.8, "centre": "Si2", "centre's_charge": 0.94, "centre's_neighbours": [{"atoms": "Si2–Ge3", "group": "GeH₃, which leaves", "length_ang": 2.388, "bond_order": 0.97, "charge": 0.19}, {"atoms": "Si2–F1", "group": "F", "length_ang": 1.67, "bond_order": 0.54, "charge": -0.63, "hydrogen_bonds_accepted": 0, "angle_from_the_leaving_atom": 103}, {"atoms": "Si2–H9", "group": "H", "length_ang": 1.477, "bond_order": 0.92, "charge": -0.17, "angle_from_the_leaving_atom": 117}, {"atoms": "Si2–H10", "group": "H", "length_ang": 1.478, "bond_order": 0.92, "charge": -0.17, "angle_from_the_leaving_atom": 117}], "imaginary_modes_counted_as_real_per_cm": ["2i"]}, {"point": "held point 1", "what": "No lower saddle was found for this part, in which Si2–F4 forms. In its place this is the structure relaxed with Si2–F4 held apart, from which DFT falls to the bonded side when it's let go.", "force_left_on_that_bond_eV_per_ang": 0.14, "free_energy_at_25_C_kJ_per_mol": {"ωB97M-V": 39.5, "PBE0-D3(BJ)": 39.9, "r²SCAN-D4": 36.8, "LC-ωPBE-D3(BJ)": 42.2, "CCSD(T)": 42.9, "ωB97M-V in C-PCM": 36.5}, "energy_without_thermal_terms_by_ωB97M-V_kJ_per_mol": -22.5, "centre": "Si2", "centre's_charge": 0.95, "centre's_neighbours": [{"atoms": "Si2–Ge3", "group": "GeH₃, which leaves", "length_ang": 2.391, "bond_order": 0.97, "charge": 0.2}, {"atoms": "Si2–F1", "group": "F", "length_ang": 1.645, "bond_order": 0.59, "charge": -0.6, "hydrogen_bonds_accepted": 0, "angle_from_the_leaving_atom": 108}, {"atoms": "Si2–F4", "group": "F", "length_ang": 3.275, "bond_order": 0, "charge": -0.63, "hydrogen_bonds_accepted": 3, "angle_from_the_leaving_atom": 71}, {"atoms": "Si2–H9", "group": "H", "length_ang": 1.481, "bond_order": 0.92, "charge": -0.16, "angle_from_the_leaving_atom": 113}, {"atoms": "Si2–H10", "group": "H", "length_ang": 1.481, "bond_order": 0.92, "charge": -0.16, "angle_from_the_leaving_atom": 114}]}, {"point": "intermediate 1", "what": "an adduct", "molecules": "GeSiH₅F₂⁻ + HF + 3 H₂O", "free_energy_at_25_C_kJ_per_mol": {"ωB97M-V": 18.4, "PBE0-D3(BJ)": 20.7, "r²SCAN-D4": 15.8, "LC-ωPBE-D3(BJ)": 23.3, "CCSD(T)": 27.9, "ωB97M-V in C-PCM": 10.5}, "energy_without_thermal_terms_by_ωB97M-V_kJ_per_mol": -53.7, "centre": "Si2", "centre's_charge": 1.0, "centre's_neighbours": [{"atoms": "Si2–Ge3", "group": "GeH₃, which leaves", "length_ang": 2.4, "bond_order": 0.94, "charge": 0.14}, {"atoms": "Si2–F1", "group": "F", "length_ang": 1.75, "bond_order": 0.44, "charge": -0.68, "hydrogen_bonds_accepted": 0, "angle_from_the_leaving_atom": 91}, {"atoms": "Si2–F4", "group": "F", "length_ang": 1.874, "bond_order": 0.34, "charge": -0.63, "hydrogen_bonds_accepted": 2, "angle_from_the_leaving_atom": 91}, {"atoms": "Si2–H9", "group": "H", "length_ang": 1.485, "bond_order": 0.9, "charge": -0.2, "angle_from_the_leaving_atom": 120}, {"atoms": "Si2–H10", "group": "H", "length_ang": 1.485, "bond_order": 0.9, "charge": -0.2, "angle_from_the_leaving_atom": 120}]}, {"point": "saddle 1", "what": "Between the two ends of its descents, Si2–Ge3 breaks.", "unstable_mode_per_cm": "86i", "that_mode_mostly_changes": ["Si2–Ge3"], "free_energy_at_25_C_kJ_per_mol": {"ωB97M-V": 54.9, "PBE0-D3(BJ)": 58.1, "r²SCAN-D4": 51.7, "LC-ωPBE-D3(BJ)": 77.4, "CCSD(T)": 60.8, "ωB97M-V in C-PCM": 47.5}, "energy_without_thermal_terms_by_ωB97M-V_kJ_per_mol": -9.0, "centre": "Si2", "centre's_charge": 1.38, "centre's_neighbours": [{"atoms": "Si2–Ge3", "group": "GeH₃, which leaves", "length_ang": 3.03, "bond_order": 0.33, "charge": -0.28}, {"atoms": "Si2–F1", "group": "F", "length_ang": 1.628, "bond_order": 0.6, "charge": -0.59, "hydrogen_bonds_accepted": 0, "angle_from_the_leaving_atom": 86}, {"atoms": "Si2–F4", "group": "F", "length_ang": 1.655, "bond_order": 0.55, "charge": -0.62, "hydrogen_bonds_accepted": 0, "angle_from_the_leaving_atom": 172}, {"atoms": "Si2–H9", "group": "H", "length_ang": 1.467, "bond_order": 0.87, "charge": -0.19, "angle_from_the_leaving_atom": 72}, {"atoms": "Si2–H10", "group": "H", "length_ang": 1.461, "bond_order": 0.88, "charge": -0.19, "angle_from_the_leaving_atom": 84}]}, {"point": "intermediate 2", "what": "an intermediate with the bond broken and a new group on the centre", "molecules": "SiH₂F₂ + GeH₃⁻ + HF + 3 H₂O", "free_energy_at_25_C_kJ_per_mol": {"ωB97M-V": 46.0, "PBE0-D3(BJ)": 53.8, "r²SCAN-D4": 43.6, "LC-ωPBE-D3(BJ)": 73.8, "CCSD(T)": 52.5, "ωB97M-V in C-PCM": 39.0}, "energy_without_thermal_terms_by_ωB97M-V_kJ_per_mol": -16.3, "centre": "Si2", "centre's_charge": 1.48, "centre's_neighbours": [{"atoms": "Si2–Ge3", "group": "GeH₃, which leaves", "length_ang": 3.686, "bond_order": 0.06, "charge": -0.38}, {"atoms": "Si2–F1", "group": "F", "length_ang": 1.623, "bond_order": 0.61, "charge": -0.6, "hydrogen_bonds_accepted": 0, "angle_from_the_leaving_atom": 84}, {"atoms": "Si2–F4", "group": "F", "length_ang": 1.619, "bond_order": 0.62, "charge": -0.59, "hydrogen_bonds_accepted": 0, "angle_from_the_leaving_atom": 167}, {"atoms": "Si2–H9", "group": "H", "length_ang": 1.462, "bond_order": 0.88, "charge": -0.18, "angle_from_the_leaving_atom": 58}, {"atoms": "Si2–H10", "group": "H", "length_ang": 1.461, "bond_order": 0.88, "charge": -0.19, "angle_from_the_leaving_atom": 80}]}, {"point": "saddle 2", "what": "Between the two ends of its descents, Si2–F4 forms and H20 moves from F4 to O6.", "unstable_mode_per_cm": "67i", "that_mode_mostly_changes": ["Si2–F4"], "free_energy_at_25_C_kJ_per_mol": {"ωB97M-V": 48.2, "PBE0-D3(BJ)": 55.5, "r²SCAN-D4": 43.2, "LC-ωPBE-D3(BJ)": 77.8, "CCSD(T)": 55.8, "ωB97M-V in C-PCM": 42.9}, "energy_without_thermal_terms_by_ωB97M-V_kJ_per_mol": -15.9, "centre": "Si2", "centre's_charge": 1.49, "centre's_neighbours": [{"atoms": "Si2–Ge3", "group": "GeH₃, which leaves", "length_ang": 4.342, "bond_order": 0, "charge": -0.39}, {"atoms": "Si2–F1", "group": "F", "length_ang": 1.634, "bond_order": 0.59, "charge": -0.61, "hydrogen_bonds_accepted": 0, "angle_from_the_leaving_atom": 95}, {"atoms": "Si2–F4", "group": "FH", "length_ang": 2.429, "bond_order": 0.14, "charge": -0.58, "hydrogen_bonds_accepted": 0, "angle_from_the_leaving_atom": 86}, {"atoms": "Si2–F5", "group": "F", "length_ang": 1.622, "bond_order": 0.61, "charge": -0.58, "hydrogen_bonds_accepted": 1, "angle_from_the_leaving_atom": 83}, {"atoms": "Si2–H9", "group": "H", "length_ang": 1.461, "bond_order": 0.88, "charge": -0.19, "angle_from_the_leaving_atom": 33}, {"atoms": "Si2–H10", "group": "H", "length_ang": 1.464, "bond_order": 0.89, "charge": -0.18, "angle_from_the_leaving_atom": 154}], "other_changing_bonds": [{"atoms": "F4–H20", "length_ang": 1.074, "bond_order": 0.48}, {"atoms": "O6–H20", "length_ang": 1.294, "bond_order": 0.35}]}, {"point": "intermediate 3", "what": "an intermediate with the bond broken and a new group on the centre", "molecules": "SiH₂F₃⁻ + GeH₃⁻ + H₃O⁺ + 2 H₂O", "free_energy_at_25_C_kJ_per_mol": {"ωB97M-V": 29.6, "PBE0-D3(BJ)": 36.1, "r²SCAN-D4": 22.0, "LC-ωPBE-D3(BJ)": 57.6, "CCSD(T)": 40.8, "ωB97M-V in C-PCM": 30.5}, "energy_without_thermal_terms_by_ωB97M-V_kJ_per_mol": -43.8, "centre": "Si2", "centre's_charge": 1.49, "centre's_neighbours": [{"atoms": "Si2–Ge3", "group": "GeH₃, which leaves", "length_ang": 4.767, "bond_order": 0, "charge": -0.38}, {"atoms": "Si2–F1", "group": "F", "length_ang": 1.8, "bond_order": 0.41, "charge": -0.63, "hydrogen_bonds_accepted": 1, "angle_from_the_leaving_atom": 94}, {"atoms": "Si2–F4", "group": "F", "length_ang": 1.711, "bond_order": 0.49, "charge": -0.67, "hydrogen_bonds_accepted": 0, "angle_from_the_leaving_atom": 86}, {"atoms": "Si2–F5", "group": "F", "length_ang": 1.662, "bond_order": 0.56, "charge": -0.59, "hydrogen_bonds_accepted": 1, "angle_from_the_leaving_atom": 75}, {"atoms": "Si2–H9", "group": "H", "length_ang": 1.477, "bond_order": 0.86, "charge": -0.24, "angle_from_the_leaving_atom": 41}, {"atoms": "Si2–H10", "group": "H", "length_ang": 1.477, "bond_order": 0.86, "charge": -0.23, "angle_from_the_leaving_atom": 168}], "imaginary_modes_counted_as_real_per_cm": ["26i"]}, {"point": "saddle 3", "what": "Between the two ends of its descents, H15 moves from O6 to Ge3 and H20 moves from O8 to O6.", "unstable_mode_per_cm": "207i", "that_mode_mostly_changes": ["O8–H20", "O6–H20", "Ge3–H15"], "free_energy_at_25_C_kJ_per_mol": {"ωB97M-V": 28.0, "PBE0-D3(BJ)": 32.7, "r²SCAN-D4": 16.2, "LC-ωPBE-D3(BJ)": 52.3, "CCSD(T)": 41.5, "ωB97M-V in C-PCM": 27.7}, "energy_without_thermal_terms_by_ωB97M-V_kJ_per_mol": -36.9, "note": "By ωB97M-V, with the thermal terms, it lies under a neighbouring minimum, and so is no barrier from that side.", "centre": "Si2", "centre's_charge": 1.49, "centre's_neighbours": [{"atoms": "Si2–Ge3", "group": "GeH₃, which leaves", "length_ang": 4.719, "bond_order": 0, "charge": -0.32}, {"atoms": "Si2–F1", "group": "F", "length_ang": 1.777, "bond_order": 0.43, "charge": -0.64, "hydrogen_bonds_accepted": 1, "angle_from_the_leaving_atom": 97}, {"atoms": "Si2–F4", "group": "F", "length_ang": 1.719, "bond_order": 0.48, "charge": -0.67, "hydrogen_bonds_accepted": 0, "angle_from_the_leaving_atom": 83}, {"atoms": "Si2–F5", "group": "F", "length_ang": 1.664, "bond_order": 0.56, "charge": -0.59, "hydrogen_bonds_accepted": 1, "angle_from_the_leaving_atom": 75}, {"atoms": "Si2–H9", "group": "H", "length_ang": 1.478, "bond_order": 0.85, "charge": -0.24, "angle_from_the_leaving_atom": 42}, {"atoms": "Si2–H10", "group": "H", "length_ang": 1.479, "bond_order": 0.86, "charge": -0.23, "angle_from_the_leaving_atom": 168}], "other_changing_bonds": [{"atoms": "Ge3–H15", "length_ang": 2.129, "bond_order": 0.27}, {"atoms": "O6–H15", "length_ang": 1.061, "bond_order": 0.6}, {"atoms": "O6–H20", "length_ang": 1.125, "bond_order": 0.51}, {"atoms": "O8–H20", "length_ang": 1.318, "bond_order": 0.33}], "other_imaginary_modes_counted_as_real_per_cm": ["13i"]}, {"point": "the products' complex", "molecules": "SiH₂F₃⁻ + GeH₄ + 3 H₂O", "free_energy_at_25_C_kJ_per_mol": {"ωB97M-V": -99.6, "PBE0-D3(BJ)": -76.8, "r²SCAN-D4": -93.5, "LC-ωPBE-D3(BJ)": -84.2, "CCSD(T)": -93.4, "ωB97M-V in C-PCM": -98.8}, "energy_without_thermal_terms_by_ωB97M-V_kJ_per_mol": -162.5, "centre": "Si2", "centre's_charge": 1.49, "centre's_neighbours": [{"atoms": "Si2–Ge3", "group": "GeH₄, which leaves", "length_ang": 4.323, "bond_order": 0, "charge": 0.39}, {"atoms": "Si2–F1", "group": "F", "length_ang": 1.767, "bond_order": 0.44, "charge": -0.64, "hydrogen_bonds_accepted": 1}, {"atoms": "Si2–F4", "group": "F", "length_ang": 1.722, "bond_order": 0.48, "charge": -0.67, "hydrogen_bonds_accepted": 0}, {"atoms": "Si2–F5", "group": "F", "length_ang": 1.663, "bond_order": 0.56, "charge": -0.59, "hydrogen_bonds_accepted": 1}, {"atoms": "Si2–H9", "group": "H", "length_ang": 1.479, "bond_order": 0.85, "charge": -0.24}, {"atoms": "Si2–H10", "group": "H", "length_ang": 1.48, "bond_order": 0.86, "charge": -0.24}]}], "barrier": {"at_25_C_kJ_per_mol": {"ωB97M-V": 54.9, "PBE0-D3(BJ)": 58.1, "r²SCAN-D4": 51.7, "LC-ωPBE-D3(BJ)": 77.8, "CCSD(T)": 60.8, "ωB97M-V in C-PCM": 47.5}, "range_over_the_methods_kJ_per_mol": 30.3, "that_range_as_percent_of_ωB97M-V's_barrier": 55, "by_ωB97M-V_it_runs": "from the separate reactants to saddle 1", "its_parts_by_ωB97M-V_kJ_per_mol": {"energy_in_a_vacuum": -53.8, "the_continuum": 44.7, "zero_point_energy": 7.6, "thermal_enthalpy": -2.8, "minus_T_times_entropy": 59.2}, "the_same_rise_by_the_structures'_B3LYP-D4_kJ_per_mol": 78.9}, "rates": [{"celsius": 25, "barrier_by_ωB97M-V_kJ_per_mol": 54.9, "log10_of_the_rate_per_second_with_1_mol_per_L_of_etchant": {"ωB97M-V": 3.2, "PBE0-D3(BJ)": 2.6, "r²SCAN-D4": 3.7, "LC-ωPBE-D3(BJ)": -0.8, "CCSD(T)": 2.1, "ωB97M-V in C-PCM": 4.5}, "log10_of_the_dilute_rate_constant_from_the_separate_reactants_by_ωB97M-V_L_per_mol_s": 3.2}, {"celsius": 80, "barrier_by_ωB97M-V_kJ_per_mol": 65.6, "log10_of_the_rate_per_second_with_1_mol_per_L_of_etchant": {"ωB97M-V": 3.2, "PBE0-D3(BJ)": 2.7, "r²SCAN-D4": 3.6, "LC-ωPBE-D3(BJ)": -0.3, "CCSD(T)": 2.3, "ωB97M-V in C-PCM": 4.2}}], "net_reaction": {"about": "That bond's reaction with the neutral reagent, between separate molecules in the continuum with no explicit water, each at 1 mol/L but for water, which is pure. Against eight measured equilibria, ωB97M-V's net reactions are 28 kJ/mol (109%) too favourable for the four in which HF replaces a borate's OH, and 6 (47%) off on average for the rest. Against the NBS tables (Wagman et al., J. Phys. Chem. Ref. Data 11, Suppl. 2, 1982), ωB97M-V in SMD hydrates a lone HF 14 kJ/mol (43%) too weakly, and a water 4 kJ/mol (16%) too strongly, which by itself makes the side with HF too high.", "smiles": "F + F[SiH2][GeH3] >> F[SiH2]F + [GeH4]", "free_energy_at_25_C_kJ_per_mol": {"ωB97M-V": -130.8, "PBE0-D3(BJ)": -113.3, "r²SCAN-D4": -129.2, "LC-ωPBE-D3(BJ)": -120.7, "CCSD(T)": -128.7, "ωB97M-V in C-PCM": -133.3}, "energy_without_thermal_terms_by_ωB97M-V_kJ_per_mol": -124.5}, "other_saddles_or_held_points": {"about": "These are the structures' own B3LYP-D4 energies, with no thermal terms, above the reactants' complex. None is on the paths above.", "list": [{"between": ["the reactants' complex", "an adduct"], "is_a_saddle": false, "energy_kJ_per_mol": 32.8, "changing_bonds_ang": ["Si–O 3.37"]}, {"between": ["intermediate 1", "an adduct"], "is_a_saddle": true, "energy_kJ_per_mol": 41.7, "changing_bonds_ang": ["Si–F 2.22", "F–H 1.18", "O–H 1.17"]}, {"between": ["intermediate 3", "an adduct"], "is_a_saddle": true, "energy_kJ_per_mol": 43.9, "changing_bonds_ang": ["Si–Ge 2.93"]}, {"between": ["intermediate 3", "an intermediate with the bond broken and a new group on the centre"], "is_a_saddle": true, "energy_kJ_per_mol": 51.2, "changing_bonds_ang": ["Si–F 2.26", "Si–O 3.11", "F–H 1.14", "O–H 1.20"]}, {"between": ["intermediate 1", "an intermediate with the bond broken and a new group on the centre"], "is_a_saddle": true, "energy_kJ_per_mol": 52.3, "changing_bonds_ang": ["Si–Ge 3.48", "Si–O 3.01"]}]}, "starts_in_the_search": 8195, "series": ["Si–GeH₃, with H or F on the centre, in which what changes is the number of F groups on the centre", "SiH₂F–GeH₃ with each etchant"], "structures_ang": {"the separate cluster": ["F -0.662 1.178 1.840", "Si -0.801 -0.129 0.857", "Ge 0.796 0.071 -0.906", "H -0.567 -1.313 1.717", "H -2.202 -0.131 0.372", "H 0.481 1.301 -1.776", "H 2.213 0.217 -0.321", "H 0.741 -1.195 -1.783"], "the reactants' complex": ["F 1.130 3.389 -2.215", "Si 1.129 1.822 -1.638", "Ge -0.783 1.781 -0.209", "F 0.143 -1.502 2.927", "F 1.903 -0.904 1.601", "O 1.208 -0.586 -0.904", "O -1.156 -2.150 -0.971", "O -2.161 -1.490 1.572", "H 1.039 1.051 -2.895", "H 2.449 1.753 -0.978", "H -1.927 0.963 -0.839", "H -0.451 1.166 1.163", "H -1.301 3.218 0.024", "H 1.013 -1.207 2.276", "H 1.503 -0.702 0.039", "H -0.340 -1.607 -1.000", "H 1.885 -1.029 -1.439", "H -1.546 -1.940 -0.094", "H -1.327 -1.471 2.100", "H -2.411 -0.558 1.479"], "held point 1": ["F -0.757 -1.985 -3.746", "Si -0.188 -1.025 -2.537", "Ge -0.473 -2.193 -0.471", "F 0.973 0.813 -0.088", "F 2.618 1.828 -1.400", "O -1.469 1.783 0.187", "O -1.445 0.807 2.842", "O 1.206 -0.073 2.391", "H 1.231 -0.770 -2.876", "H -0.972 0.228 -2.628", "H -1.182 -3.538 -0.743", "H -1.330 -1.381 0.514", "H 0.893 -2.490 0.174", "H 1.898 1.381 -0.828", "H -0.545 1.462 0.030", "H -1.412 2.748 0.130", "H -0.524 0.469 2.804", "H -1.569 1.197 1.949", "H 1.190 0.255 1.456", "H 1.857 0.484 2.841"], "intermediate 1": ["F -3.925 0.112 0.009", "Si -2.322 -0.535 -0.262", "Ge -1.339 1.591 0.264", "F -0.623 -1.266 -0.566", "F 0.560 -0.076 3.307", "O 1.293 -1.226 1.300", "O 3.027 0.167 -0.283", "O 1.139 -0.113 -2.258", "H -2.634 -0.883 -1.671", "H -2.487 -1.561 0.798", "H -1.759 2.063 1.680", "H 0.206 1.649 0.222", "H -1.847 2.691 -0.703", "H 0.546 -1.291 0.657", "H 0.862 -0.541 2.460", "H 1.980 -0.698 0.815", "H 3.077 1.106 -0.047", "H 2.415 0.129 -1.059", "H 0.457 -0.567 -1.713", "H 1.375 -0.749 -2.950"], "saddle 1": ["F -2.007 -0.728 2.255", "Si -0.477 -0.233 2.002", "Ge -0.469 -2.119 -0.369", "F -0.317 0.669 3.380", "F 2.679 0.950 1.496", "O -2.177 0.758 -1.290", "O 2.152 0.409 -0.823", "O 0.219 2.050 -1.756", "H 0.532 -1.271 2.243", "H -0.357 0.805 0.981", "H -0.453 -3.586 0.242", "H -1.055 -2.515 -1.796", "H 1.067 -2.116 -0.820", "H 2.451 0.728 0.541", "H -2.708 1.210 -0.615", "H -1.836 -0.044 -0.839", "H 1.430 1.007 -1.164", "H 1.768 -0.491 -0.845", "H -0.664 1.642 -1.578", "H 0.223 2.874 -1.245"], "intermediate 2": ["F -1.828 -0.685 2.576", "Si -0.359 -0.076 2.254", "Ge -0.604 -2.183 -0.761", "F 0.036 0.637 3.652", "F 2.123 0.915 1.600", "O -2.086 0.837 -1.275", "O 2.063 0.396 -0.754", "O 0.288 2.063 -1.884", "H 0.532 -1.214 2.033", "H -0.544 0.955 1.235", "H -0.542 -3.384 0.293", "H -0.780 -3.133 -2.037", "H 0.998 -2.097 -0.914", "H 2.113 0.700 0.597", "H -2.460 1.187 -0.451", "H -1.737 -0.062 -1.027", "H 1.412 1.020 -1.187", "H 1.660 -0.494 -0.842", "H -0.600 1.686 -1.653", "H 0.314 2.932 -1.454"], "saddle 2": ["F 0.304 -0.292 3.753", "Si -0.362 0.618 2.571", "Ge 2.333 -0.781 -0.532", "F -1.336 2.014 0.837", "F -1.375 -0.460 1.905", "O -0.443 1.568 -1.311", "O -0.738 -2.219 -0.378", "O -1.778 -0.526 -2.245", "H 0.769 0.929 1.701", "H -1.092 1.653 3.304", "H 2.089 0.749 -0.989", "H 3.270 -0.359 0.695", "H 3.550 -0.988 -1.555", "H 0.209 -1.908 -0.402", "H -0.943 0.795 -1.715", "H 0.481 1.251 -1.199", "H -1.085 -1.827 0.442", "H -1.431 -1.216 -1.620", "H -1.490 -0.810 -3.126", "H -0.932 1.810 -0.137"], "intermediate 3": ["F 1.833 -0.642 1.705", "Si 2.348 0.766 0.709", "Ge -1.351 0.477 -2.284", "F 2.826 2.122 -0.219", "F 1.149 1.652 1.443", "O -0.835 -2.485 -0.835", "O -1.564 0.864 1.356", "O -0.569 -1.492 1.485", "H 1.949 0.008 -0.493", "H 3.647 0.716 1.412", "H -2.180 1.021 -3.539", "H -0.188 1.568 -2.406", "H -2.201 1.345 -1.222", "H -0.720 1.351 1.434", "H -0.975 -1.663 -1.398", "H -0.003 -2.870 -1.157", "H -1.851 1.025 0.432", "H -1.054 -0.581 1.436", "H 0.400 -1.248 1.600", "H -0.661 -1.933 0.545"], "saddle 3": ["F 1.884 -0.650 1.749", "Si 2.340 0.716 0.709", "Ge -1.346 0.468 -2.229", "F 2.765 2.058 -0.277", "F 1.141 1.613 1.437", "O -0.773 -2.323 -0.807", "O -1.599 0.951 1.422", "O -0.600 -1.561 1.507", "H 1.935 -0.078 -0.471", "H 3.663 0.731 1.370", "H -2.186 0.772 -3.544", "H -0.178 1.509 -2.512", "H -2.191 1.439 -1.277", "H -0.710 1.353 1.459", "H -0.950 -1.437 -1.364", "H 0.092 -2.662 -1.101", "H -1.886 1.094 0.500", "H -1.072 -0.682 1.509", "H 0.346 -1.315 1.657", "H -0.675 -1.996 0.265"], "the products' complex": ["F -0.617 -2.044 0.837", "Si 1.116 -2.281 0.589", "Ge 1.556 1.987 0.061", "F 2.803 -2.490 0.315", "F 1.006 -1.336 -0.775", "O -1.214 -0.652 -2.423", "O -1.763 0.301 1.515", "O -2.540 1.306 -0.919", "H 1.376 -1.581 1.866", "H 0.869 -3.729 0.406", "H 2.804 1.311 -0.532", "H 1.158 1.274 1.364", "H 1.875 3.462 0.369", "H -1.694 0.047 -1.923", "H -0.472 -0.895 -1.842", "H -1.029 0.854 1.827", "H -2.271 0.989 -0.021", "H -1.340 -0.558 1.287", "H 0.398 1.918 -0.947", "H -2.024 2.115 -1.056"]}, "run_times": ["search by a learned potential (OrbMol-v2) plus a model of solvation, 2 runs (12 to 20 atoms): 333 to 1,020 s each on 16 vCPUs (AMD EPYC).", "convergence of saddles, with the descents to their ends, by B3LYP-D4 in C-PCM water, in PySCF, 12 runs (20 atoms): 170 to 1,068 s each on 8 vCPUs (AMD EPYC, Intel Xeon).", "relaxation of the lowest candidates by B3LYP-D4 in C-PCM water, in PySCF, 6 runs (20 atoms): 220 to 527 s each on 8 vCPUs (AMD EPYC, Intel Xeon).", "vibrations by B3LYP-D4 in C-PCM water, in PySCF, 9 runs (20 atoms): 267 to 426 s each on 16 vCPUs (AMD EPYC, Intel Xeon).", "def2-TZVPD single points in PySCF, in four functionals in SMD water, and in ωB97M-V also in C-PCM and a vacuum, 19 runs (2 to 20 atoms): 11 to 598 s each on 4 vCPUs (AMD EPYC, Intel Xeon).", "search by a learned potential (OrbMol-v2) plus a model of solvation, 4 runs (2 to 8 atoms): 11 to 27 s each on 4 vCPUs (AMD EPYC).", "relaxation of the lowest candidates by B3LYP-D4 in C-PCM water, in PySCF, 5 runs (2 to 12 atoms): 12 to 105 s each on 4 vCPUs (AMD EPYC).", "vibrations by B3LYP-D4 in C-PCM water, in PySCF, 5 runs (2 to 12 atoms): 7 to 189 s each on 4 vCPUs (AMD EPYC)."]}